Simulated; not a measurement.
{"formula": "LiBeInBr4", "space_group": "P2_1/m", "property": "Bader charges", "method": {"name": "r²SCAN+rVV10, with Bader's analysis of the density", "program": "our DFT code", "known_error": "In our tests on over 100 crystals, our DFT code's and VASP's mean charges of an element differed by 0.01 e in the median, and by about 0.3 e at most, in perchlorates, where our DFT code's match a calculation with all the electrons."}, "notes": ["A Bader charge is not an oxidation state: in a salt it's usually smaller, and in an alloy it also counts how the atoms share the space.", "Our own script averages the atoms' charges, and gives any maximum of the density on a bond between two like atoms of a non-metal or metalloid to those atoms.", "The remaining notes are on the crystal's structure and ground state.", "The gap of a halide in r²SCAN+rVV10 is typically 25 to 35% too narrow, by our tests."], "caution": "The crystal's structure or ground state is in some doubt; see the notes after the results.", "values": {"mean_charges_e": {"Li": 0.91, "Be": 1.68, "In": 0.78, "Br": -0.84}, "mean_basin_volumes_Å3": {"Li": 4.2, "Be": 2.1, "In": 30.6, "Br": 37.3}}, "structure": {"cell": {"a": 6.213, "b": 7.197, "c": 8.752, "beta": 107.89}, "sites": [["Li", "2e", 0.2233, 0.25, 0.3835], ["Be", "2e", 0.6923, 0.25, 0.3129], ["In", "2e", 0.2703, 0.25, 0.9196], ["Br", "2e", 0.8606, 0.25, 0.1246], ["Br", "2e", 0.9487, 0.25, 0.5462], ["Br", "4f", 0.468, 0.0083, 0.2788]], "relaxed_in": "r²SCAN+rVV10", "starting_structure": "a calculated one from the Alexandria database"}, "ground_state": {"method": "r²SCAN+rVV10", "program": "our DFT code", "energy_above_hull_meV_per_atom": 34, "magnetic_order": "none"}, "notes_on_the_results": {"notes": ["The remaining notes are on the crystal's structure and ground state.", "The crystal's relaxation moved far from the starting structure."]}, "run_times": {"this_property": ["Our DFT code, r²SCAN+rVV10 single point with Bader charges (14 atoms, 120 k-points): 13 s on 16 vCPUs (Intel Xeon)."]}}